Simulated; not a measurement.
{"formula": "AgBiF5", "space_group": "C2/c", "property": "relaxed structure and formation energy", "method": {"name": "r²SCAN", "program": "dft", "known_error": "On oxides and halides in our tests, it missed measured formation enthalpies by 0.07 eV per atom and volumes by 1% on average. Its competing phases and elements may have used any of our builds. Put on one zero, their energies agreed within 0.13 meV per atom in nine of ten, but about one magnetic run in fifty ended in another state."}, "notes": ["A learned potential took the relaxation's first steps, and DFT finished it. No distortion of lower symmetry was looked for, except any that an order of spins or orbitals brings, so the crystal may be unstable against one.", "The values with spin–orbit coupling rest on a further run, with no atom moved and the spins started along c. All the others leave it out. In our tests on four compounds of Pb, formation energies lay 0.12 eV per atom below measured enthalpies on average without the coupling, and 0.03 below with it.", "The hull is built from a list of measured and predicted phases of these elements, in the same method. Most of those were relaxed by a learned potential and then loosely by DFT, which in a few left the potential's cell as it was.", "In our tests the cohesive energies of 22 transition metals missed by 0.4 eV per atom on average, and a compound carries its elements' errors in proportion.", "Without spin–orbit coupling, which lowers free atoms of Tl, Pb, Bi and Po, the cohesive energy is too high.", "A label such as F1 counts that element's sites, in the structure's order.", "The formation energy is relative to fcc Ag, rhombohedral Bi and F₂ molecules.", "r²SCAN can choose the wrong magnetic order, or give one to a crystal that really has none."], "caution": "Some of these results are doubtful; see the notes after them.", "structure": {"cell": {"a": 9.547, "b": 6.978, "c": 8.515, "beta": 116.9}, "sites": [["Ag", "4e", 0, 0.468, 0.25], ["Bi", "4a", 0, 0, 0], ["F", "4e", 0, 0.1184, 0.25], ["F", "8f", 0.0183, 0.3073, 0.9545], ["F", "8f", 0.2421, 0.4655, 0.3611]], "relaxed_in": "r²SCAN", "before_relaxation": {"source": "a calculated one from the Alexandria database", "space_group": "C2/c", "cell": {"a": 9.693, "b": 7.105, "c": 8.669, "beta": 116.84}, "sites": [["Ag", "4e", 0, 0.4729, 0.25], ["Bi", "4a", 0, 0, 0], ["F", "4e", 0, 0.1008, 0.25], ["F", "8f", 0.0149, 0.3022, 0.9544], ["F", "8f", 0.2468, 0.4723, 0.3679]]}}, "values": {"formation_energy_eV_per_atom": -1.938, "energy_above_hull_meV_per_atom": 124, "cohesive_energy_eV_per_atom": 3.3, "band_gap_eV": 0.19, "gap_is_direct": false, "least_direct_gap_eV": 0.45, "density_g_per_cm3": 5.41, "volume_Å3_per_atom": 18.07, "magnetic_order": "antiferromagnetic", "kind_of_order_is_decided_in_this_method": true, "net_moment_μB_per_formula_unit": 0.0, "formation_energy_with_spin_orbit_eV_per_atom": -1.855, "band_gap_with_spin_orbit_eV": 0.15, "dimensions_of_bonding": 3, "is_polar": false, "nearest_neighbours_Å": {"Ag–F": 2.06, "Bi–F": 2.2}, "neighbours": {"Ag": "7 F (5 at 2.06 to 2.44 and 2 at 2.83 Å) [distorted AgF₇ pentagonal bipyramid]", "Bi": "6 F (2 at 2.20, 2 at 2.21 and 2 at 2.28 Å) [BiF₆ octahedron, angles 81 to 99°]", "F1": "2 Bi at 2.28 Å and 1 Ag at 2.44 Å", "F2": "1 Bi at 2.20 Å and 2 Ag at 2.29 and 2.83 Å", "F3": "1 Ag at 2.06 Å and 1 Bi at 2.21 Å (Ag–F–Bi 172°)"}, "shortest_distances_of_other_pairs_Å": {"Ag–Bi": 3.9}, "lowest_mixture_of_other_formulas": [{"formula": "BiF3", "space_group": "Pnma", "share_of_atoms": 0.571, "formation_energy_eV_per_atom": -2.612, "structure_is_from": "the Materials Project"}, {"formula": "AgF2", "space_group": "Pbca", "share_of_atoms": 0.429, "formation_energy_eV_per_atom": -1.328, "structure_is_from": "the Materials Project"}], "energy_above_that_mixture_meV_per_atom": 124}, "notes_on_the_results": {"notes": ["Through its 7 F, Ag shares edges with 2 Ag and 2 Bi, and corners with 4 Bi. Through its 6 F, Bi shares edges with 2 Ag, and corners with 4 Ag and 2 Bi (Bi–F–Bi 138°).", "Another structure of this formula, one from Alexandria in space group C2/c too but with its atoms arranged differently, lies 65 meV per atom below the crystal. That structure has a formation energy of −2.003 eV per atom and 17.7 Å³ per atom, and is listed with 14 atoms in its primitive cell. On its own mesh of k-points, that structure's gap is 0.7 eV in r²SCAN (a full calculation may find another magnetic order, and a gap that differs by about 1 eV).", "Against the structure on which the magnetic orders were first compared, the lowest one's relaxation shifts atoms by up to 0.07 Å.", "The band gap is indirect, from a point near k = (0.89, 0, −0.28) to a point near k = (0, 0.22, 0). The least direct gap lies at Γ. Here k is in the reciprocal axes of the conventional cell.", "Spin–orbit coupling changes the gap by at most a third, and on average narrows the direct gaps by under a third of the least one, so the bands are taken not to be inverted by it.", "Without a U, the gap in r²SCAN of a compound with moments on an open d shell can be several times too narrow."]}, "run_times": {"relaxation_and_ground_state": ["The learned potential PET-MAD, first guess at the structure, which DFT may not use (14 atoms): 16 s on 4 vCPUs (AMD EPYC).", "r²SCAN single point, 10 runs (14 atoms): from 11 s (75 k-points, light settings) to 25 s (75 k-points, spin-polarised, light settings) on 4 vCPUs (AMD EPYC), summing to 2.6 min.", "r²SCAN single point, 11 runs: from 8 s (28 atoms, 36 k-points, spin-polarised, light settings) to 22 s (14 atoms, 189 k-points, spin-polarised) on 16 vCPUs (AMD EPYC), summing to 3.0 min.", "r²SCAN relaxation, 5 runs (14 atoms, 189 k-points): from 17 s (6 steps) to 53 s (spin-polarised, 9 steps) on 16 vCPUs (AMD EPYC), summing to 3.1 min.", "r²SCAN single point with band energies, 4 runs (14 atoms, spin-polarised): from 11 s (60 k-points, bands at 12 k-points) to 56 s (189 k-points, bands at 170 k-points) on 16 vCPUs (AMD EPYC), summing to 1.9 min.", "r²SCAN+SOC single point with band energies, 2 runs (14 atoms, 60 k-points): 33 s (bands at 12 k-points) and 36 s (with a search for the band edges over many further k-points) on 16 vCPUs (AMD EPYC).", "Together these used 2.7 vCPU-hours."]}}